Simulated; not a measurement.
{"formula": "SrGaTeO5", "space_group": "C2/c", "property": "surface energy and work function", "of": {"face": "(0 1 0)", "termination": "half a plane of Te, with 3 O at 0.57 Å beneath it as cut"}, "method": {"name": "r²SCAN on a slab", "program": "dft", "known_error": "In our r²SCAN tests, work functions were 0.2 eV too low on average and up to 0.7 (37 faces of 16 crystals), and five elements' mean surface energies within 21% of measurement; compounds' are untested."}, "notes": ["The surface stress is rough: in our test on one face of a metal, it went from 0.8 to 1.9 N/m with the mesh and the thickness.", "The cut leaves half of one plane on each side, and a face that ends in a whole plane can have very different values.", "The cut breaks 12.4 Te–O (1.99 to 2.07 Å) and 8.3 Sr–O (2.55 Å) bonds per nm², for the two new faces together.", "The slab is bare and stoichiometric. A learned potential (PET-OMat) chose its cut and starting positions, from which r²SCAN relaxed it, with its middle held. A reconstruction may have been missed, and no other thickness was tried.", "The values leave out spin–orbit coupling."], "caution": "Some of these results are doubtful; see the notes after them.", "values": {"surface_energy_J_per_m2": null, "work_function_eV": 4.18, "tensile_surface_stress_averaged_over_directions_N_per_m": 2.3, "outer_atoms_move_out_from_slab_middle_A": {"Te": -0.27}}, "structure": {"cell": {"a": 6.968, "b": 9.372, "c": 7.594, "beta": 114.24}, "sites": [["Sr", "4e", 0, 0.3333, 0.25], ["Ga", "4e", 0, 0.6873, 0.25], ["Te", "4a", 0, 0, 0], ["O", "4e", 0, 0.0645, 0.25], ["O", "8f", 0.1003, 0.204, 0.6021], ["O", "8f", 0.1925, 0.4405, 0.9185]], "relaxed_in": "r²SCAN", "starting_structure": "a calculated one from the Alexandria database", "slab": {"atoms": 48, "thickness_A": 14.1, "surface_cell": {"a": 6.97, "b": 7.59, "gamma": 114.2}}}, "ground_state": {"method": "r²SCAN", "program": "dft", "energy_above_hull_meV_per_atom": 115, "magnetic_order": "none"}, "notes_on_the_results": {"notes": ["Relaxed in a learned potential, the crystal would itself distort in this face's cell. That may have lowered the surface energy by up to 0.08 J/m², so it isn't given as a value. The slab's free planes may have distorted too, so its other values are less sure.", "The remaining notes are on the crystal's structure and ground state.", "By the formula's charges, its Te has a partly filled s shell, so in the real crystal those ions may split into two valences and open a gap. In our tests BaBiO₃, SrBiO₃ and BiO₂ were metals with one Bi site, but had gaps in lower forms with two."]}, "run_times": {"this_property": ["The learned potential PET-OMat, first guess at the structure, which DFT may not use (16 atoms): 8 s on 4 vCPUs (AMD EPYC).", "The learned potential PET-OMat, screening and relaxations of candidate slabs, 4 runs (at most 112 atoms): from 2.0 min (1 face) to 10 min (13 faces) on 16 vCPUs, summing to 18 min.", "r²SCAN relaxation in a fixed cell, 4 runs (cell with vacuum): from 1.9 min (32 atoms, 35 k-points, 8 steps) to 3.7 min (64 atoms, 24 k-points, 9 steps) on 16 vCPUs (Intel Xeon), summing to 10 min.", "r²SCAN single point, 8 runs: from 51 s (16 atoms, 10×10×10 k-mesh) to 3.2 min (32 atoms, 80 k-points, cell with vacuum) on 16 vCPUs (Intel Xeon), summing to 15 min.", "r²SCAN single point with band energies, 2 runs (cell with vacuum): 2.8 min (64 atoms, 48 k-points, bands at 17 k-points) and 4.5 min (32 atoms, 80 k-points, bands at 29 k-points) on 16 vCPUs (Intel Xeon).", "Together these used 14 vCPU-hours.", "These runs were for 4 cuts of its faces together."]}}